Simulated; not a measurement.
{"formula": "Y3Fe2Ga3O12", "space_group": "Ia-3d", "property": "infrared spectrum", "method": {"name": "r²SCAN+U (U = 2.5 eV on Fe), from the harmonic vibrations at Γ and the Born charges, with those charges from Berry phases, and with the electronic permittivity in HSE06", "program": "dft", "known_error": "In our tests of r²SCAN on 200 measured infrared and Raman lines of 41 crystals, half of the frequencies were within 1.6% and nine in ten within 7%, soft ones worst, but no intensity was compared with a measurement; none of those tests was on a magnet."}, "notes": ["In our tests HSE06's electronic permittivity was 5% below the measured one in MnO, and 7 to 25% below PBEsol+U's in four oxides.", "By symmetry, the optical modes are 3A1g + 8Eg + 14T2g, seen in Raman spectra alone; 17T1u, seen in infrared spectra alone; and 5A1u + 5A2g + 5A2u + 10Eu + 14T1g + 16T2u, seen in neither.", "Only a few kinds of bond are examined in naming a mode's motion, so it may also stretch others.", "The magnetic order has less symmetry than the atoms, and the modes are averaged over its domains, so any splitting that it causes is left out.", "The lines are at their harmonic, transverse frequencies. Stability away from Γ wasn't calculated. Intensities are areas, averaged over directions and for a mole of the formula as it's written. A relative one has the largest as 100, and is null where symmetry forbids the line. Only the main shares of the kinetic energy are given.", "The remaining notes are on the crystal's structure and ground state.", "In our tests on oxides, the gap in r²SCAN with a U missed measured ones by 0.5 eV on average, and was about as often too wide as too narrow.", "r²SCAN+U can choose the wrong magnetic order, or give one to a crystal that really has none."], "structure": {"cell": {"a": 12.343}, "sites": [["Y", "24c", 0.125, 0, 0.25], ["Fe", "16a", 0, 0, 0], ["Ga", "24d", 0.375, 0, 0.25], ["O", "96h", 0.0278, 0.0569, 0.6517]], "relaxed_in": "r²SCAN+U (U = 2.5 eV on Fe)", "starting_structure": "a calculated one from the Materials Project"}, "values": {"infrared_active_lines": 17, "strongest_line_cm-1": 319, "its_intensity_km_per_mol": 4590, "total_intensity_km_per_mol": 15608, "highest_polar_longitudinal_frequency_cm-1": 715, "lines": [{"frequency_cm-1": 104, "symmetry": "T1u", "relative_intensity": 0, "raman_active": false, "kinetic_energy": "Y 68%, Fe 17%"}, {"frequency_cm-1": 109, "symmetry": "T1u", "relative_intensity": 1, "raman_active": false, "kinetic_energy": "Ga 51%, Fe 24%, O 19%"}, {"frequency_cm-1": 110, "symmetry": "T2u", "relative_intensity": null, "raman_active": false, "kinetic_energy": "Y 53%, Fe 20%, Ga 18%"}, {"frequency_cm-1": 128, "symmetry": "T1g", "relative_intensity": null, "raman_active": false, "kinetic_energy": "Y 75%, Ga 20%"}, {"frequency_cm-1": 128, "symmetry": "T2g", "relative_intensity": null, "raman_active": true, "kinetic_energy": "Y 69%, Ga 23%"}, {"frequency_cm-1": 131, "symmetry": "T1g", "relative_intensity": null, "raman_active": false, "kinetic_energy": "Y 82%"}, {"frequency_cm-1": 131, "symmetry": "Eg", "relative_intensity": null, "raman_active": true, "kinetic_energy": "Y 51%, Ga 35%"}, {"frequency_cm-1": 137, "symmetry": "T2u", "relative_intensity": null, "raman_active": false, "kinetic_energy": "Ga 37%, Y 32%, Fe 22%"}, {"frequency_cm-1": 139, "symmetry": "A2u", "relative_intensity": null, "raman_active": false, "kinetic_energy": "Y 45%, O 28%, Fe 26%"}, {"frequency_cm-1": 142, "symmetry": "A2g", "relative_intensity": null, "raman_active": false, "kinetic_energy": "Y 60%, Ga 26%"}, {"frequency_cm-1": 142, "symmetry": "T1u", "relative_intensity": 5, "raman_active": false, "kinetic_energy": "Y 74%, Ga 21%"}, {"frequency_cm-1": 151, "symmetry": "T2u", "relative_intensity": null, "raman_active": false, "kinetic_energy": "Ga 42%, Fe 28%, Y 19%"}, {"frequency_cm-1": 153, "symmetry": "Eu", "relative_intensity": null, "raman_active": false, "kinetic_energy": "Fe 39%, Ga 31%, O 19%"}, {"frequency_cm-1": 153, "symmetry": "T1u", "relative_intensity": 0, "raman_active": false, "kinetic_energy": "Ga 43%, Y 30%, O 15%"}, {"frequency_cm-1": 160, "symmetry": "T1g", "relative_intensity": null, "raman_active": false, "kinetic_energy": "Ga 71%, Y 16%"}, {"frequency_cm-1": 168, "symmetry": "T2u", "relative_intensity": null, "raman_active": false, "kinetic_energy": "Y 48%, Ga 32%, Fe 15%"}, {"frequency_cm-1": 169, "symmetry": "T2g", "relative_intensity": null, "raman_active": true, "kinetic_energy": "Ga 56%, Y 23%, O 20%"}, {"frequency_cm-1": 175, "symmetry": "T2g", "relative_intensity": null, "raman_active": true, "kinetic_energy": "Ga 73%, O 21%"}, {"frequency_cm-1": 186, "symmetry": "Eu", "relative_intensity": null, "raman_active": false, "kinetic_energy": "Y 50%, Fe 38%"}, {"frequency_cm-1": 191, "symmetry": "T1g", "relative_intensity": null, "raman_active": false, "kinetic_energy": "Ga 56%, Y 27%, O 17%"}, {"frequency_cm-1": 201, "symmetry": "T2g", "relative_intensity": null, "raman_active": true, "kinetic_energy": "Y 83%"}, {"frequency_cm-1": 202, "symmetry": "T1u", "relative_intensity": 3, "raman_active": false, "kinetic_energy": "Fe 42%, Ga 35%"}, {"frequency_cm-1": 224, "symmetry": "T1g", "relative_intensity": null, "raman_active": false, "kinetic_energy": "Y 83%"}, {"frequency_cm-1": 226, "symmetry": "A1u", "relative_intensity": null, "raman_active": false, "kinetic_energy": "Fe 64%, Ga 25%"}, {"frequency_cm-1": 233, "symmetry": "A2u", "relative_intensity": null, "raman_active": false, "kinetic_energy": "O 51%, Y 42%"}, {"frequency_cm-1": 235, "symmetry": "T2g", "relative_intensity": null, "raman_active": true, "kinetic_energy": "Ga 57%, O 36%"}, {"frequency_cm-1": 239, "symmetry": "T2u", "relative_intensity": null, "raman_active": false, "kinetic_energy": "Fe 42%, O 35%, Y 15%"}, {"frequency_cm-1": 240, "symmetry": "T1u", "relative_intensity": 14, "raman_active": false, "kinetic_energy": "Fe 37%, O 34%, Y 25%"}, {"frequency_cm-1": 246, "symmetry": "T2u", "relative_intensity": null, "raman_active": false, "kinetic_energy": "Fe 56%, O 32%"}, {"frequency_cm-1": 248, "symmetry": "Eu", "relative_intensity": null, "raman_active": false, "kinetic_energy": "Fe 48%, Y 24%, O 22%"}, {"frequency_cm-1": 257, "symmetry": "A1u", "relative_intensity": null, "raman_active": false, "kinetic_energy": "Ga 58%, O 27%, Fe 16%"}, {"frequency_cm-1": 265, "symmetry": "T1u", "relative_intensity": 19, "raman_active": false, "kinetic_energy": "Fe 51%, O 21%, Ga 20%"}, {"frequency_cm-1": 270, "symmetry": "T2g", "relative_intensity": null, "raman_active": true, "kinetic_energy": "O 75%, Ga 18%"}, {"frequency_cm-1": 272, "symmetry": "T2u", "relative_intensity": null, "raman_active": false, "kinetic_energy": "Fe 39%, O 28%, Y 19%"}, {"frequency_cm-1": 278, "symmetry": "Eu", "relative_intensity": null, "raman_active": false, "kinetic_energy": "Fe 43%, O 25%, Ga 23%"}, {"frequency_cm-1": 278, "symmetry": "Eg", "relative_intensity": null, "raman_active": true, "kinetic_energy": "Y 43%, O 30%, Ga 27%"}, {"frequency_cm-1": 282, "symmetry": "A2g", "relative_intensity": null, "raman_active": false, "kinetic_energy": "Ga 40%, Y 38%, O 22%"}, {"frequency_cm-1": 283, "symmetry": "T1g", "relative_intensity": null, "raman_active": false, "kinetic_energy": "O 98%"}, {"frequency_cm-1": 289, "symmetry": "T1u", "relative_intensity": 13, "raman_active": false, "kinetic_energy": "O 62%, Ga 17%"}, {"frequency_cm-1": 298, "symmetry": "Eg", "relative_intensity": null, "raman_active": true, "kinetic_energy": "O 91%"}, {"frequency_cm-1": 299, "symmetry": "T1g", "relative_intensity": null, "raman_active": false, "kinetic_energy": "O 89%"}, {"frequency_cm-1": 307, "symmetry": "T1u", "relative_intensity": 8, "raman_active": false, "kinetic_energy": "O 87%"}, {"frequency_cm-1": 310, "symmetry": "T2u", "relative_intensity": null, "raman_active": false, "kinetic_energy": "O 78%, Fe 16%"}, {"frequency_cm-1": 315, "symmetry": "A2g", "relative_intensity": null, "raman_active": false, "kinetic_energy": "O 82%, Ga 18%"}, {"frequency_cm-1": 319, "symmetry": "T1u", "relative_intensity": 100, "raman_active": false, "kinetic_energy": "O 43%, Fe 30%, Y 20%"}, {"frequency_cm-1": 322, "symmetry": "T1g", "relative_intensity": null, "raman_active": false, "kinetic_energy": "O 94%"}, {"frequency_cm-1": 325, "symmetry": "Eu", "relative_intensity": null, "raman_active": false, "kinetic_energy": "O 83%, Fe 16%"}, {"frequency_cm-1": 327, "symmetry": "A2u", "relative_intensity": null, "raman_active": false, "kinetic_energy": "O 58%, Fe 30%"}, {"frequency_cm-1": 330, "symmetry": "T2u", "relative_intensity": null, "raman_active": false, "kinetic_energy": "O 67%, Fe 21%"}, {"frequency_cm-1": 341, "symmetry": "A2u", "relative_intensity": null, "raman_active": false, "kinetic_energy": "O 63%, Fe 37%"}, {"frequency_cm-1": 342, "symmetry": "T2g", "relative_intensity": null, "raman_active": true, "kinetic_energy": "O 83%, Ga 17%"}, {"frequency_cm-1": 346, "symmetry": "T1u", "relative_intensity": 26, "raman_active": false, "kinetic_energy": "O 82%"}, {"frequency_cm-1": 347, "symmetry": "Eg", "relative_intensity": null, "raman_active": true, "kinetic_energy": "O 97%"}, {"frequency_cm-1": 353, "symmetry": "A1g", "relative_intensity": null, "raman_active": true, "kinetic_energy": "O 100%"}, {"frequency_cm-1": 366, "symmetry": "T1g", "relative_intensity": null, "raman_active": false, "kinetic_energy": "O 95%"}, {"frequency_cm-1": 366, "symmetry": "T1u", "relative_intensity": 54, "raman_active": false, "kinetic_energy": "O 55%, Fe 28%, Ga 15%"}, {"frequency_cm-1": 371, "symmetry": "Eu", "relative_intensity": null, "raman_active": false, "kinetic_energy": "O 87%"}, {"frequency_cm-1": 379, "symmetry": "T2u", "relative_intensity": null, "raman_active": false, "kinetic_energy": "O 82%, Fe 18%"}, {"frequency_cm-1": 384, "symmetry": "A1u", "relative_intensity": null, "raman_active": false, "kinetic_energy": "O 95%"}, {"frequency_cm-1": 388, "symmetry": "T2g", "relative_intensity": null, "raman_active": true, "kinetic_energy": "O 97%"}, {"frequency_cm-1": 400, "symmetry": "T2g", "relative_intensity": null, "raman_active": true, "kinetic_energy": "O 93%"}, {"frequency_cm-1": 401, "symmetry": "T1u", "relative_intensity": 1, "raman_active": false, "kinetic_energy": "O 79%"}, {"frequency_cm-1": 406, "symmetry": "T1g", "relative_intensity": null, "raman_active": false, "kinetic_energy": "O 99%"}, {"frequency_cm-1": 420, "symmetry": "Eg", "relative_intensity": null, "raman_active": true, "kinetic_energy": "O 84%, Ga 16%"}, {"frequency_cm-1": 430, "symmetry": "A2g", "relative_intensity": null, "raman_active": false, "kinetic_energy": "O 93%"}, {"frequency_cm-1": 440, "symmetry": "T2u", "relative_intensity": null, "raman_active": false, "kinetic_energy": "O 95%"}, {"frequency_cm-1": 455, "symmetry": "Eu", "relative_intensity": null, "raman_active": false, "kinetic_energy": "O 97%"}, {"frequency_cm-1": 463, "symmetry": "T1u", "relative_intensity": 0, "raman_active": false, "kinetic_energy": "O 85%"}, {"frequency_cm-1": 469, "symmetry": "T2u", "relative_intensity": null, "raman_active": false, "kinetic_energy": "O 88%"}, {"frequency_cm-1": 476, "symmetry": "T1g", "relative_intensity": null, "raman_active": false, "kinetic_energy": "O 92%"}, {"frequency_cm-1": 476, "symmetry": "Eg", "relative_intensity": null, "raman_active": true, "kinetic_energy": "O 99%"}, {"frequency_cm-1": 487, "symmetry": "T2g", "relative_intensity": null, "raman_active": true, "kinetic_energy": "O 97%"}, {"frequency_cm-1": 500, "symmetry": "Eu", "relative_intensity": null, "raman_active": false, "kinetic_energy": "O 81%"}, {"frequency_cm-1": 501, "symmetry": "T2u", "relative_intensity": null, "raman_active": false, "kinetic_energy": "O 88%"}, {"frequency_cm-1": 508, "symmetry": "T2g", "relative_intensity": null, "raman_active": true, "kinetic_energy": "O 91%"}, {"frequency_cm-1": 519, "symmetry": "A1g", "relative_intensity": null, "raman_active": true, "kinetic_energy": "O 100%"}, {"frequency_cm-1": 552, "symmetry": "A1u", "relative_intensity": null, "raman_active": false, "kinetic_energy": "O 82%"}, {"frequency_cm-1": 571, "symmetry": "T1u", "relative_intensity": 40, "raman_active": false, "kinetic_energy": "O 89%", "motion": "stretches Ga–O"}, {"frequency_cm-1": 575, "symmetry": "T1g", "relative_intensity": null, "raman_active": false, "kinetic_energy": "O 88%", "motion": "stretches Ga–O"}, {"frequency_cm-1": 581, "symmetry": "T2u", "relative_intensity": null, "raman_active": false, "kinetic_energy": "O 88%", "motion": "stretches Ga–O"}, {"frequency_cm-1": 594, "symmetry": "T2g", "relative_intensity": null, "raman_active": true, "kinetic_energy": "O 90%", "motion": "stretches Ga–O"}, {"frequency_cm-1": 604, "symmetry": "T1u", "relative_intensity": 50, "raman_active": false, "kinetic_energy": "O 89%", "motion": "stretches Ga–O"}, {"frequency_cm-1": 611, "symmetry": "T2g", "relative_intensity": null, "raman_active": true, "kinetic_energy": "O 88%", "motion": "stretches Ga–O"}, {"frequency_cm-1": 628, "symmetry": "Eu", "relative_intensity": null, "raman_active": false, "kinetic_energy": "O 86%", "motion": "stretches Ga–O"}, {"frequency_cm-1": 639, "symmetry": "T2u", "relative_intensity": null, "raman_active": false, "kinetic_energy": "O 89%", "motion": "stretches Ga–O"}, {"frequency_cm-1": 640, "symmetry": "Eg", "relative_intensity": null, "raman_active": true, "kinetic_energy": "O 85%", "motion": "stretches Ga–O"}, {"frequency_cm-1": 661, "symmetry": "T1u", "relative_intensity": 4, "raman_active": false, "kinetic_energy": "O 89%", "motion": "stretches Ga–O"}, {"frequency_cm-1": 664, "symmetry": "T1g", "relative_intensity": null, "raman_active": false, "kinetic_energy": "O 92%", "motion": "stretches Ga–O"}, {"frequency_cm-1": 682, "symmetry": "Eg", "relative_intensity": null, "raman_active": true, "kinetic_energy": "O 100%", "motion": "stretches Ga–O"}, {"frequency_cm-1": 703, "symmetry": "Eu", "relative_intensity": null, "raman_active": false, "kinetic_energy": "O 95%", "motion": "stretches Ga–O"}, {"frequency_cm-1": 709, "symmetry": "A1u", "relative_intensity": null, "raman_active": false, "kinetic_energy": "O 86%", "motion": "stretches Ga–O"}, {"frequency_cm-1": 711, "symmetry": "A2u", "relative_intensity": null, "raman_active": false, "kinetic_energy": "O 99%", "motion": "stretches Ga–O"}, {"frequency_cm-1": 712, "symmetry": "T1g", "relative_intensity": null, "raman_active": false, "kinetic_energy": "O 98%", "motion": "stretches Ga–O"}, {"frequency_cm-1": 712, "symmetry": "T2u", "relative_intensity": null, "raman_active": false, "kinetic_energy": "O 97%", "motion": "stretches Ga–O"}, {"frequency_cm-1": 731, "symmetry": "A2g", "relative_intensity": null, "raman_active": false, "kinetic_energy": "O 89%", "motion": "stretches Ga–O"}, {"frequency_cm-1": 737, "symmetry": "A1g", "relative_intensity": null, "raman_active": true, "kinetic_energy": "O 100%", "motion": "stretches Ga–O"}, {"frequency_cm-1": 738, "symmetry": "T2g", "relative_intensity": null, "raman_active": true, "kinetic_energy": "O 89%", "motion": "stretches Ga–O"}]}, "ground_state": {"method": "r²SCAN+U", "program": "dft", "energy_above_hull_meV_per_atom": 0, "magnetic_order": "antiferromagnetic"}, "notes_on_the_results": {"notes": ["The Born charges, as means over directions and each element's atoms, are 3.78 for Y, 3.66 for Fe, 2.92 for Ga and −2.28 for O. A flat surface's strongest phonon polariton, at which the permittivity is −1, lies at 688 cm⁻¹, and most of its motion is that of lines of higher frequency than the one at 319 cm⁻¹."]}, "run_times": {"this_property": ["r²SCAN+U finite-difference Γ-point phonons with their ground state (80 atoms, 3×3×3 k-mesh, spin-polarised): 47 min on 16 vCPUs (AMD EPYC).", "r²SCAN+U single point with Berry-phase polarisation, 32 runs (80 atoms, 3×3×3 k-mesh, spin-polarised): 57 s to 8.0 min each on 16 vCPUs, summing to 91 min.", "HSE06 single point (80 atoms, 2×2×2 k-mesh, spin-polarised): 3.3 min on 16 vCPUs (Intel Xeon).", "HSE06 DFPT permittivity and Born charges with their ground state (80 atoms, 2×2×2 k-mesh, further k-points of its own for the field's response, spin-polarised): 13 min on 32 vCPUs (AMD EPYC).", "Together these used 45 vCPU-hours."]}}